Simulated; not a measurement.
{"formula": "Sc3CuSe", "space_group": "C2/m", "property": "Bader charges", "method": {"name": "r²SCAN, with Bader's analysis of the density", "program": "our DFT code", "known_error": "In our tests on over 100 crystals, our DFT code's and VASP's mean charges of an element differed by 0.01 e in the median, and by about 0.3 e at most, in perchlorates, where our DFT code's match a calculation with all the electrons."}, "notes": ["Sites are numbered by element in the order of the structure's list, and are given only where an element's atoms differ by 0.05 e or more.", "A Bader charge is not an oxidation state: in a salt it's usually smaller, and in an alloy it also counts how the atoms share the space.", "Our own script averages the atoms' charges, and gives any maximum of the density on a bond between two like atoms of a non-metal or metalloid to those atoms.", "Electrons between the atoms, as in an electride, count as an atom's unless the density has a maximum there.", "The remaining notes are on the crystal's structure and ground state.", "r²SCAN can give a metal moments that are too large, or that the real one lacks, and can choose the wrong order."], "structure": {"cell": {"a": 19.762, "b": 3.595, "c": 5.64, "beta": 98.09}, "sites": [["Sc", "4i", 0.0025, 0, 0.2529], ["Sc", "4i", 0.1929, 0, 0.1165], ["Sc", "4i", 0.3717, 0, 0.4294], ["Cu", "4i", 0.23, 0, 0.6237], ["Se", "4i", 0.4136, 0, 0.9617]], "relaxed_in": "r²SCAN", "starting_structure": "a calculated one from the Alexandria database"}, "values": {"mean_charges_e": {"Sc": 1.1, "Cu": -1.69, "Se": -1.61}, "charges_of_unlike_sites_e": {"Sc1": 0.49, "Sc2": 1.49, "Sc3": 1.33}, "mean_basin_volumes_Å3": {"Sc": 15.4, "Cu": 24.6, "Se": 28.2}}, "ground_state": {"method": "r²SCAN", "program": "our DFT code", "energy_above_hull_meV_per_atom": 82, "magnetic_order": "antiferromagnetic"}, "run_times": {"this_property": ["Our DFT code, r²SCAN single point with Bader charges (20 atoms, 240 k-points, spin-polarised): 2.7 min on 16 vCPUs (Intel Xeon)."]}}